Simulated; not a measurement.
{"formula": "Sc4Zn3Ge", "space_group": "R-3m", "property": "electric field gradients and quadrupole couplings", "method": {"name": "r²SCAN", "program": "dft", "known_error": "In our tests on 74 crystals, 83 quadrupole couplings of various elements lay typically 10% from the measured ones, and within 25% four times in five, though small ones can be far off."}, "notes": ["The gradients are for atoms at rest. Vzz is the tensor's principal value of largest size. A coupling is the size of eQVzz/h, for the isotope's tabulated quadrupole moment Q (Stone, IAEA, INDC(NDS)-0833, 2021). A site's number counts its element's sites in the structure's order."], "caution": "Some of these results are doubtful; see the notes after them.", "structure": {"cell": {"a": 4.695, "c": 23.116}, "sites": [["Sc", "6c", 0, 0, 0.1257], ["Sc", "6c", 0, 0, 0.3765], ["Zn", "3a", 0, 0, 0], ["Zn", "6c", 0, 0, 0.2569], ["Ge", "3b", 0, 0, 0.5]], "relaxed_in": "r²SCAN", "starting_structure": "a calculated one from the Alexandria database"}, "values": {"sites": {"Sc1": {"Vzz_1e21_V_per_m2": -0.48, "asymmetry": 0.0, "Vzz_axis": "along c (towards a neighbouring Zn)", "isotope": "45Sc", "quadrupole_coupling_size_MHz": 2.54, "highest_NQR_line_MHz": 0.544}, "Sc2": {"Vzz_1e21_V_per_m2": 0.77, "asymmetry": 0.0, "Vzz_axis": "along c (along its bonds to Ge and Zn)", "isotope": "45Sc", "quadrupole_coupling_size_MHz": 4.08, "highest_NQR_line_MHz": 0.875}, "Zn1": {"Vzz_1e21_V_per_m2": 0.12, "asymmetry": 0.0, "isotope": "67Zn", "quadrupole_coupling_size_MHz": 0.35, "highest_NQR_line_MHz": 0.105}, "Zn2": {"Vzz_1e21_V_per_m2": 1.62, "asymmetry": 0.0, "isotope": "67Zn", "quadrupole_coupling_size_MHz": 4.79, "highest_NQR_line_MHz": 1.44}, "Ge": {"Vzz_1e21_V_per_m2": -0.77, "asymmetry": 0.0, "isotope": "73Ge", "quadrupole_coupling_size_MHz": 3.66, "highest_NQR_line_MHz": 0.61}}}, "ground_state": {"method": "r²SCAN", "program": "dft", "energy_above_hull_meV_per_atom": 67, "magnetic_order": "none"}, "notes_on_the_results": {"notes": ["At Zn1, Zn2 and Ge, a coarser mesh of k-points may change the gradient by up to a quarter, or by 0.04 × 10²¹ V/m² where it is small."]}, "run_times": {"this_property": ["r²SCAN single point with electric field gradients, 2 runs (8 atoms): 8 s (2,916 k-points) and 10 s (1,372 k-points) on 16 vCPUs."]}}